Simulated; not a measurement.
{"formula": "GaCrF6", "space_group": "R-3", "property": "magnetocrystalline anisotropy and orbital moments", "method": {"name": "r²SCAN with spin–orbit coupling, in the projected form, by second variation", "program": "dft", "known_error": "On insulators with first-row d³ or high-spin d⁵ ions in our tests, it missed the measured anisotropy by up to 0.35 meV per magnetic atom. On eight of those in the DFT code, second variation missed by up to 0.13 meV, which was half of that crystal's measured value, and gave the wrong sign for one with a tiny anisotropy. r²SCAN has no unique form for spins that can tilt. On 60 random magnets with small cells, in the DFT code but with older PAW data and coarser k-meshes, the spin–orbit part in its multicollinear form, which we trust less, differed from the projected form's by a median of 21%, and had the other sign for 6. In the projected form, second variation came within 10% of self-consistent runs for 56 of the 58 of those that had both."}, "notes": ["The anisotropy is for 0 K, and includes the dipolar energy. We haven't tested the orbital moments against measurements.", "The remaining notes are on the crystal's structure and ground state.", "In our tests on five chlorides and bromides, the gap in r²SCAN with a U was up to 1.5 eV too narrow. We have tested no fluoride, whose gap may be several eV too narrow.", "r²SCAN+U can choose the wrong magnetic order, or give one to a crystal that really has none."], "caution": "Some of these results are doubtful; see the notes after them.", "structure": {"cell": {"a": 4.938, "c": 13.195}, "sites": [["Ga", "3a", 0, 0, 0], ["Cr", "3b", 0, 0, 0.5], ["F", "18f", 0.0023, 0.3776, 0.7494]], "relaxed_in": "r²SCAN+U (U = 1 eV on Cr)", "starting_structure": "a calculated one, made by putting other elements into a structure from the Materials Project or the Crystallography Open Database and relaxing it with the learned potential PET-OMat"}, "values": {"anisotropy_constant_MJ_per_m3": -0.023, "anisotropy_energy_meV_per_magnetic_atom": -0.013, "easy_plane_at_right_angles_to": "c", "direction_is_clear_of_the_known_error": false, "spin_magnetisation_T": 0.38, "orbital_moments_μB": {"spins along c": {"Cr": -0.026}, "spins along a": {"Cr": -0.027}}}, "ground_state": {"method": "r²SCAN+U", "program": "dft", "energy_above_hull_meV_per_atom": 1, "magnetic_order": "ferromagnetic"}, "notes_on_the_results": {"notes": ["Spin–orbit coupling is added to the collinear state by second variation. In r²SCAN the spin moments within atomic spheres are Cr 2.40 μB. This calculation leaves out the U, so its moments and gap differ from the ground state's. Without spin–orbit coupling, and on a rough k-mesh, the gap is about 3.3 eV.", "The spins come out lying in the plane at right angles to c. Along c they cost 0.0133 meV per magnetic atom more, so K = −0.0229 MJ/m³. K is less than semilocal functionals usually miss by in an insulator, so which direction is easier isn't settled.", "In meV per magnetic atom, the energy along a less that along c is made of −0.0112 from spin–orbit coupling in second variation and −0.0020 from the dipolar fields between the atoms (without a sample's shape). Half the change in each element's spin–orbit energy is Ga −0.0003, Cr −0.0107, F −0.0003. That splits what two elements cause together equally between them, and would add up to the first part if second order were exact.", "Orbital moments are means over a site's atoms, projected on orthogonalised (Löwdin) atomic orbitals, in second variation, and positive where parallel to the atom's spin.", "The anisotropy field 2|K|/M would be 0.153 T, but no field, magnetic hardness or energy product is given as a value, since K's sign isn't settled.", "The dipolar part is summed over the spin density of the run without spin–orbit coupling. It leaves out each atom's field on itself, taking an atom to be all the points that lie nearest to it. With touching spheres as the atoms, it would be −0.0025 meV per magnetic atom, in place of −0.0020.", "In its projected form, r²SCAN sees the spin density only along the direction that is being tested, so a tilt of the spins away from that direction has no exchange field.", "The finest k-mesh has 800 points, with a smearing of 0.05 eV. The directions are compared by their free energies at that smearing. The PAW data and the cutoff, of 627 eV, are the defaults of the DFT code."]}, "run_times": {"this_property": ["r²SCAN single point (8 atoms, 100 k-points, spin-polarised): 8 s on 4 vCPUs (Intel Xeon).", "NumPy and SciPy, dipolar sum over the spin density: 4 s on 4 vCPUs (Intel Xeon).", "r²SCAN single point with force-theorem magnetic anisotropy, continued from the converged state (8 atoms, 100 k-points, 800-point k-mesh for the non-self-consistent bands, spin-polarised): 51 s on 4 vCPUs (Intel Xeon).", "Together these used 4.2 vCPU-minutes."]}}